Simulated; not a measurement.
{"conductor": "Nb (bcc)", "space_group": "Im-3m (229)", "shape": "a free-standing wire along [110]", "atoms_in_the_bare_cut's_repeat": "Nb14", "nominal_diameter_nm_at_r²SCAN's_lattice": 0.83, "series": ["The wires of Nb (bcc) along [110]", "Conductors' bare wires of about 0.8 nm in diameter"], "about": "The ballistic conductance counts the channels that are open along the current, with the atoms at rest. It's the most that this perfect periodic structure could pass, with ideal contacts, and isn't a resistivity: a real line conducts far less once it's longer than a mean free path, and roughness can scatter its surface's states most.", "method": "Plane-wave PAW DFT in VASP, in r²SCAN, PBEsol, RPBE and PBEsol+SOC, at 450 eV, with the datasets Nb_pv, about 11 Å of vacuum and no dipole correction. The structure is r²SCAN's, and in PBEsol and RPBE it's scaled evenly to that method's own bulk volume, without being relaxed again. PBEsol+SOC adds spin–orbit coupling to PBEsol's converged potential from a run with no spin, without further self-consistency. The self-consistent run, which gives the work function, has a Gaussian smearing of 0.06 eV, and k-points that span 60 Å or more. In its fixed potential we took the bands and their slopes at 42 k-points in r²SCAN, on a mesh that is 3 times as fine near the Fermi level. Our own script then continued each level linearly across its cell of that mesh, found the chemical potential at 300 K, and averaged the number of open channels over the electrons' energies. The bulk's values are calculated likewise, along the same direction. The nominal diameter and cross-section are those of a cylinder that holds the conductor's atoms at the bulk's mean volume for an atom. The excess energy is at 0 K, over as much of the bulk crystal as its atoms make. 1 fΩ m² is 10⁻¹⁵ Ω m², and one quantum is 77.5 µS.", "structure_found_by": "Of the round cuts of about this diameter through the crystal, we took the one that breaks the fewest bonds for its girth, by a count of bonds and not by DFT. It keeps r²SCAN's bulk lattice along its axis, in the shortest repeat. PBEsol relaxed all its atoms, both as cut and from a shaken start with no symmetry. The shaken one ended no lower, to within 6 meV, so r²SCAN then relaxed the other. Longer repeats and other packings weren't searched, so it needn't be the lowest form, and a real wire might reconstruct or break up. r²SCAN's relaxation has 0.1 eV of smearing, and k-points that span 40 Å or more. With those it also tried a start with parallel moments and one with mixed signs. The cell is 0.053 eV lower with moments, so it was relaxed again with them, and the other methods start from those. Each method's final run also started from larger moments, whose state is taken, with no further relaxation, if it's over 3 meV lower. r²SCAN was also searched again with its final run's settings, from parallel and mixed moments, and the lowest settled state is taken if it's over 3 meV lower, in that method alone and with no further relaxation. Another magnetic order may be lower still.", "tests": "Our sums gave free electrons' exact conductance within 1% in one, two and three dimensions, but they can miscount at a node or a small gap, usually upwards, unless the mesh there is very fine. Several metals' bulk conductances are within about 1% of those that a second code, our DFT code, gave by another method, and CoSi's and CuAl2's within 3%. A finer mesh moved most tested bulks' by at most about 1%. In six wires, of Cu, Ru, Mo, NiAl, CoSi and NbAs, a cutoff of 600 eV, 5 Å more vacuum or denser k-points in the self-consistent run moved r²SCAN's conductance by at most 1.3%, its excess energy by 0.2% and its work function by 0.09 eV (2%). Two other settings matter more. ", "lab_check": "The conductance hasn't been checked against measurements. The work functions missed our check, on 24 clean faces of ten elements, in films of 1.5 nm or more, against Derry, Kern and Worth's recommended values (as arXiv:1902.07811 quotes them). On average r²SCAN's were 0.28 eV (5.9%) off, PBEsol's 0.20 eV (4.2%) and RPBE's 0.41 eV (8.7%), mostly too low, where our mark was 5%. Their changes between faces were 38 to 43% off, against a mark of 35%, though about 89% had the right sign.", "doubts": ["Some of these results are doubtful; see the notes after them."], "results": {"r²SCAN": {"ballistic_conductance_along": {"[110]": {"in_quanta_of_2e2_over_h": 5.3, "per_area_of_the_cross_section_per_fOhm_m2": 0.752, "the_bulk's_per_fOhm_m2": 1.85, "over_the_bulk's": 0.407, "quanta_with_the_chemical_potential_shifted_by_eV": {"-0.2": 5.09, "-0.1": 5.26, "+0.1": 5.15, "+0.2": 5.25}, "percent_in_the_up_spin": 46, "conductivity_over_the_bulk's_if_all_states_had_one_lifetime": 0.29}}, "density_of_states_at_the_chemical_potential_per_eV_and_atom_of_the_conductor": 0.721, "the_bulk's_density_of_states": 1.43, "work_function_eV": 3.42, "excess_energy_eV_per_atom": 1.347, "excess_energy_per_nominal_surface_J_m2": 2.46, "moments_in_the_atoms'_spheres_muB": {"least": -0.12, "most": 0.4, "sum": 1.36}}, "PBEsol": {"lengths_scaled_by": 0.9894, "ballistic_conductance_along": {"[110]": {"in_quanta_of_2e2_over_h": 6.16, "per_area_of_the_cross_section_per_fOhm_m2": 0.894, "the_bulk's_per_fOhm_m2": 1.91, "over_the_bulk's": 0.467, "quanta_with_the_chemical_potential_shifted_by_eV": {"-0.2": 5.38, "-0.1": 6.16, "+0.1": 5.73, "+0.2": 5.81}, "percent_in_the_up_spin": 49, "conductivity_over_the_bulk's_if_all_states_had_one_lifetime": 0.281}}, "density_of_states_at_the_chemical_potential_per_eV_and_atom_of_the_conductor": 1.37, "the_bulk's_density_of_states": 1.44, "work_function_eV": 3.52, "excess_energy_eV_per_atom": 1.397, "excess_energy_per_nominal_surface_J_m2": 2.6, "moments_in_the_atoms'_spheres_muB": {"least": -0.02, "most": 0.08, "sum": 0.38}}, "RPBE": {"lengths_scaled_by": 1.0061, "ballistic_conductance_along": {"[110]": {"in_quanta_of_2e2_over_h": 6.15, "per_area_of_the_cross_section_per_fOhm_m2": 0.862, "the_bulk's_per_fOhm_m2": 1.83, "over_the_bulk's": 0.47, "quanta_with_the_chemical_potential_shifted_by_eV": {"-0.2": 5.46, "-0.1": 6.15, "+0.1": 5.6, "+0.2": 5.47}, "percent_in_the_up_spin": 47, "conductivity_over_the_bulk's_if_all_states_had_one_lifetime": 0.302}}, "density_of_states_at_the_chemical_potential_per_eV_and_atom_of_the_conductor": 1.13, "the_bulk's_density_of_states": 1.55, "work_function_eV": 3.3, "excess_energy_eV_per_atom": 1.187, "excess_energy_per_nominal_surface_J_m2": 2.14, "moments_in_the_atoms'_spheres_muB": {"least": -0.04, "most": 0.16, "sum": 0.7}}, "PBEsol+SOC": {"lengths_scaled_by": 0.9894, "ballistic_conductance_along": {"[110]": {"in_quanta_of_2e2_over_h": 5.68, "per_area_of_the_cross_section_per_fOhm_m2": 0.824, "the_bulk's_per_fOhm_m2": 1.91, "over_the_bulk's": 0.431, "quanta_with_the_chemical_potential_shifted_by_eV": {"-0.2": 5.41, "-0.1": 5.88, "+0.1": 5.21, "+0.2": 5.77}, "conductivity_over_the_bulk's_if_all_states_had_one_lifetime": 0.245}}, "density_of_states_at_the_chemical_potential_per_eV_and_atom_of_the_conductor": 1.49, "the_bulk's_density_of_states": 1.45}}, "agreement_on_the_conductance_per_area": {"[110]": {"range_across_methods_as_percent_of_their_mean": 17, "it_is": "below the bulk's in every method"}}, "inside_the_wire": {"about": "In r²SCAN. The shares of the conductance along [110] weigh each state by its projections on the atoms' spheres, which favour d orbitals.", "a_bond_joins_atoms_of_the_ideal_cut_within_A": 3.45, "percent_of_the_bulk's_bonds_lost": 37, "mean_change_in_a_bond's_length_percent": -3.7, "widest_distance_across_between_nuclei_A": 7.7, "percent_of_atoms_that_lost_a_bond": 86, "percent_of_the_conductance_on_those": 95}, "structure_in_r²SCAN": {"repeat_A": [[4.695, 0.0, 0.0]], "currents'_directions": {"[110]": [1.0, 0.0, 0.0]}, "atoms_A": [["Nb", 0.0, 4.041, 8.357], ["Nb", 2.347, 5.609, 8.357], ["Nb", 2.348, 4.074, 6.086], ["Nb", 0.0, 5.576, 6.086], ["Nb", 2.347, 2.398, 8.357], ["Nb", 0.0, 7.252, 8.357], ["Nb", 2.348, 4.074, 10.628], ["Nb", 0.0, 5.576, 10.628], ["Nb", 0.0, 2.389, 6.273], ["Nb", 2.347, 7.261, 6.273], ["Nb", 0.0, 2.389, 10.441], ["Nb", 2.347, 7.261, 10.442], ["Nb", 0.0, 0.981, 8.357], ["Nb", 2.347, 8.669, 8.357]], "their_moments_muB": [-0.03, -0.03, -0.01, -0.01, 0.05, 0.05, -0.01, -0.01, 0.38, 0.38, 0.38, 0.38, -0.11, -0.11]}, "notes_on_the_results": {"doubts": ["It has moments in r²SCAN, unlike the bulk in these runs. r²SCAN tends to overestimate a metal's moments, so they may be too large or spurious.", "The methods differ by over half on the largest moment, which is part of their spread.", "PBEsol's state has some spin, which PBEsol+SOC leaves out, so their difference needn't have the size, or even the sign, of spin–orbit coupling's own effect."]}, "run_times": ["r²SCAN relaxation of a bulk crystal, in VASP, 2 runs (1 atoms): 17 to 34 s each on 16 vCPUs (AMD EPYC).", "r²SCAN bands of a bulk crystal, in VASP (1 atoms): 292 s on 16 vCPUs (Intel Xeon).", "PBEsol relaxation of a bulk crystal, in VASP, 2 runs (1 atoms): 4 to 11 s each on 16 vCPUs (AMD EPYC).", "PBEsol bands of a bulk crystal, in VASP (1 atoms): 96 s on 16 vCPUs (AMD EPYC).", "RPBE relaxation of a bulk crystal, in VASP, 2 runs (1 atoms): 6 to 15 s each on 16 vCPUs (AMD EPYC, Intel Xeon).", "RPBE bands of a bulk crystal, in VASP (1 atoms): 129 s on 16 vCPUs (AMD EPYC).", "PBEsol bands with spin–orbit coupling of a bulk crystal, in VASP (1 atoms): 426 s on 16 vCPUs (AMD EPYC).", "PBEsol relaxation of a wire, in VASP, 2 runs (14 atoms): 272 to 359 s each on 32 vCPUs (AMD EPYC, Intel Xeon).", "r²SCAN relaxation of a wire, in VASP, 2 runs (14 atoms): 372 to 429 s each on 32 vCPUs (AMD EPYC).", "r²SCAN single point of a wire, in VASP, 5 runs (14 atoms): 382 to 2,356 s each on 32 vCPUs (AMD EPYC, Intel Xeon).", "r²SCAN bands of a wire, in VASP (14 atoms): 2,275 s on 32 vCPUs (Intel Xeon).", "r²SCAN single point of a bulk crystal, in VASP (1 atoms): 54 s on 16 vCPUs (AMD EPYC).", "PBEsol bands of a wire, in VASP (14 atoms): 1,003 s on 32 vCPUs (AMD EPYC).", "PBEsol single point of a wire, in VASP (14 atoms): 177 s on 32 vCPUs (AMD EPYC).", "PBEsol single point of a bulk crystal, in VASP (1 atoms): 33 s on 16 vCPUs (AMD EPYC).", "RPBE bands of a wire, in VASP (14 atoms): 1,585 s on 32 vCPUs (AMD EPYC).", "RPBE single point of a wire, in VASP (14 atoms): 184 s on 32 vCPUs (Intel Xeon).", "RPBE single point of a bulk crystal, in VASP (1 atoms): 21 s on 16 vCPUs (AMD EPYC).", "PBEsol bands with spin–orbit coupling of a wire, in VASP (14 atoms): 2,797 s on 32 vCPUs (AMD EPYC)."]}